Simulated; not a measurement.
{"formula": "LiMn3Se2S4", "space_group": "P-3m1", "property": "orbital make-up of the electronic states", "method": {"name": "r²SCAN+rVV10, with Löwdin's projections of the states", "program": "our DFT code", "known_error": "In our tests on 61 crystals, our DFT code and VASP agreed within 0.05 eV on a centre and 1 point on a share nine times in ten, but another choice of orbitals often changes a share by 10 to 60% of itself, and typically moves a centre by 0.1 eV, or by 0.3 for an early metal's d and 0.7 for a metal's p."}, "notes": ["Our DFT code projects the states on free atoms' orbitals, made orthogonal by Löwdin's method, and our own script averages over energy, so counts and shares are approximate.", "A shell's centre is the mean energy of the middle 80% of its filled states, over all its element's atoms, and its marks are the means around their 10% and 90% points. Its count includes its share of the bonds, so a formally empty shell has one too.", "Energies are from the Fermi level, and states are counted down to −12 eV, or −17 for Se 4p and S 3p. A shell may have gaps between its marks, so its centre is a mean and needn't be a level. Weight in a distant band can pull a mark far out, and the centre too.", "Densities of states are of both spins, and are converged to about 5%, except beside narrow peaks and in dips. Those at the Fermi level are averaged over about 0.1 eV, so beside a steep edge they take in its tail.", "The rest of the states lies in shells that aren't named, such as most elements' outer s, or in no orbital, as between the atoms. Most metals' empty p shells aren't projected on, so their neighbours' counts and shares take in part of that weight.", "These states are calculated without spin–orbit coupling, which would split Se 4p.", "The remaining notes are on the crystal's structure and ground state.", "Without a U, r²SCAN+rVV10 can turn an insulating sulfide or selenide with moments into a metal, as r²SCAN did GaV₄S₈ in our tests, though most such metals had no gap in HSE06 either.", "r²SCAN+rVV10 can give a metal moments that are too large, or that the real one lacks, and can choose the wrong order."], "caution": "The crystal's structure or ground state is in some doubt; see the notes after the results.", "values": {"filled_shells": {"Mn 3d": {"electrons_per_atom": 5.3, "centre_eV": -3.83, "lower_mark_eV": -5.3, "upper_mark_eV": -2.1}, "Se 4p": {"electrons_per_atom": 4.5, "centre_eV": -3.26, "lower_mark_eV": -5.4, "upper_mark_eV": -1.1}, "S 3p": {"electrons_per_atom": 4.8, "centre_eV": -3.68, "lower_mark_eV": -5.7, "upper_mark_eV": -1.5}}, "states_at_the_fermi_level_per_eV_per_atom": 0.33, "mean_states_per_eV_per_atom_in_ranges_from_the_fermi_level": {"−1.5 to 0 eV": 0.26, "−0.3 to 0 eV": 0.29, "0 to 0.3 eV": 0.46, "0 to 1.5 eV": 0.6}, "shares_at_the_fermi_level_percent": {"S 3p": 46, "Mn 3d": 30, "Se 4p": 18, "the rest": 6}, "states_at_the_fermi_level_per_eV_per_atom_of_its_element": {"Mn 3d": 0.33, "Se 4p": 0.3, "S 3p": 0.38}}, "structure": {"cell": {"a": 3.468, "c": 17.283}, "sites": [["Li", "1a", 0, 0, 0], ["Mn", "1b", 0, 0, 0.5], ["Mn", "2c", 0, 0, 0.1745], ["Se", "2d", "1/3", "2/3", 0.4166], ["S", "2d", "1/3", "2/3", 0.0934], ["S", "2d", "1/3", "2/3", 0.752]], "relaxed_in": "r²SCAN+rVV10", "starting_structure": "a calculated one from the Open Quantum Materials Database"}, "ground_state": {"method": "r²SCAN+rVV10", "program": "our DFT code", "energy_above_hull_meV_per_atom": 28, "magnetic_order": "ferromagnetic"}, "notes_on_the_results": {"notes": ["Within 1.5 eV of the Fermi level the density of states, per eV and atom and averaged over about 0.1 eV, is highest (0.99) at the upper end of that range. Within 1.5 eV of the Fermi level it is lowest (0.15) at −0.75 eV.", "The remaining notes are on the crystal's structure and ground state.", "The crystal's relaxation moved far from the starting structure."]}, "run_times": {"this_property": ["Our DFT code, r²SCAN+rVV10 single point with density of states (10 atoms, 432 k-points, 1,936-point k-mesh for the density of states, spin-polarised): 65 s on 16 vCPUs (Intel Xeon)."]}}